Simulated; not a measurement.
{"formula": "BaYCuSeS2", "space_group": "Cmcm", "property": "band gap", "method": {"name": "HSE06, without phonons or spin–orbit coupling, but for the values that name the coupling", "program": "dft", "known_error": "In our tests on 80 compounds of Cu or Ag, HSE06 missed the measured gap by 0.35 eV on average, and was usually too narrow."}, "notes": ["Coordinates of k are in the reciprocal axes of the conventional cell."], "values": {"band_gap_eV": 1.98, "gap_type": "indirect", "valence_top_at": "Γ", "conduction_bottom_at": "zone-boundary point k = (0, 1, 0)", "least_direct_gap_eV": 2.18, "least_direct_gap_at": "zone-boundary point k = (0, 1, 0)", "band_gap_with_spin_orbit_eV": 1.97}, "structure": {"cell": {"a": 4.056, "b": 13.781, "c": 10.526}, "sites": [["Ba", "4c", 0, 0.2439, 0.25], ["Y", "4a", 0, 0, 0], ["Cu", "4c", 0, 0.532, 0.25], ["Se", "4c", 0, 0.9259, 0.25], ["S", "8f", 0, 0.3732, 0.5679]], "relaxed_in": "r²SCAN", "starting_structure": "a calculated one from the Open Quantum Materials Database"}, "ground_state": {"method": "r²SCAN", "program": "dft", "energy_above_hull_meV_per_atom": 21, "band_gap_eV": 1.35, "magnetic_order": "none"}, "notes_on_the_results": {"notes": ["The gap with spin–orbit coupling is HSE06's, less the 0.01 eV that the coupling takes from the gap in r²SCAN on this structure."]}, "run_times": {"this_property": ["HSE06 single point with band energies (12 atoms, 81 k-points, bands at 4 k-points): 52 s on 16 vCPUs (AMD EPYC).", "r²SCAN+SOC single point with band energies (12 atoms, 48 k-points, with a search for the band edges over many further k-points): 22 s on 16 vCPUs (AMD EPYC).", "Together these used 20 vCPU-minutes.", "Of these, the runs added for a study of the band edges with spin–orbit coupling (methods run: r²SCAN+SOC) used 5.9 vCPU-minutes.", "A calculation may also rest on runs that weren't added for it."]}}